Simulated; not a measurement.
{"formula": "Mo3Mn3B8", "space_group": "Pmm2", "property": "orbital make-up of the electronic states", "method": {"name": "r²SCAN, with Löwdin's projections of the states", "program": "our DFT code", "known_error": "In our tests on 61 crystals, our DFT code and VASP agreed within 0.05 eV on a centre and 1 point on a share nine times in ten, but another choice of orbitals often changes a share by 10 to 60% of itself, and typically moves a centre by 0.1 eV, or by 0.3 for an early metal's d and 0.7 for a metal's p."}, "notes": ["Our DFT code projects the states on free atoms' orbitals, made orthogonal by Löwdin's method, and our own script averages over energy, so counts and shares are approximate.", "A shell's centre is the mean energy of the middle 80% of its filled states, over all its element's atoms, and its marks are the means around their 10% and 90% points. Its count includes its share of the bonds, so a formally empty shell has one too.", "Energies are from the Fermi level, and states are counted down to −12 eV, or −17 for Mo 4d and B 2p. A shell may have gaps between its marks, so its centre is a mean and needn't be a level. Weight in a distant band can pull a mark far out, and the centre too.", "Densities of states are of both spins, and are converged to about 5%, except beside narrow peaks and in dips. Those at the Fermi level are averaged over about 0.1 eV, so beside a steep edge they take in its tail.", "The rest of the states lies in shells that aren't named, such as most elements' outer s, or in no orbital, as between the atoms. Most metals' empty p shells aren't projected on, so their neighbours' counts and shares take in part of that weight.", "The remaining notes are on the crystal's structure and ground state.", "r²SCAN can give a metal moments that are too large, or that the real one lacks, and can choose the wrong order."], "caution": "The crystal's structure or ground state is in some doubt; see the notes after the results.", "values": {"filled_shells": {"Mo 4d": {"electrons_per_atom": 5.2, "centre_eV": -4.3, "lower_mark_eV": -9.2, "upper_mark_eV": -0.9}, "Mn 3d": {"electrons_per_atom": 5.7, "centre_eV": -2.88, "lower_mark_eV": -5.6, "upper_mark_eV": -0.9}, "B 2p": {"electrons_per_atom": 2.5, "centre_eV": -5.97, "lower_mark_eV": -10.5, "upper_mark_eV": -2.8}}, "states_at_the_fermi_level_per_eV_per_atom": 0.34, "mean_states_per_eV_per_atom_in_ranges_from_the_fermi_level": {"−1.5 to 0 eV": 0.34, "−0.3 to 0 eV": 0.32, "0 to 0.3 eV": 0.36, "0 to 1.5 eV": 0.48}, "shares_at_the_fermi_level_percent": {"Mn 3d": 42, "Mo 4d": 40, "B 2p": 14, "the rest": 3}, "states_at_the_fermi_level_per_eV_per_atom_of_its_element": {"Mo 4d": 0.64, "Mn 3d": 0.66, "B 2p": 0.086}}, "structure": {"cell": {"a": 3.027, "b": 3.113, "c": 13.175}, "sites": [["Mo", "1a", 0, 0, 0], ["Mo", "1b", 0, 0.5, 0.3168], ["Mo", "1c", 0.5, 0, 0.8072], ["Mn", "1a", 0, 0, 0.6225], ["Mn", "1d", 0.5, 0.5, 0.135], ["Mn", "1d", 0.5, 0.5, 0.4993], ["B", "1a", 0, 0, 0.1752], ["B", "1a", 0, 0, 0.4592], ["B", "1b", 0, 0.5, 0.7364], ["B", "1b", 0, 0.5, 0.8748], ["B", "1c", 0.5, 0, 0.2479], ["B", "1c", 0.5, 0, 0.3868], ["B", "1d", 0.5, 0.5, 0.6645], ["B", "1d", 0.5, 0.5, 0.9504]], "relaxed_in": "r²SCAN", "starting_structure": "a calculated one from the Materials Project"}, "ground_state": {"method": "r²SCAN", "program": "our DFT code", "energy_above_hull_meV_per_atom": 26, "magnetic_order": "antiferromagnetic", "kind_of_order_is_decided_in_this_method": false}, "notes_on_the_results": {"notes": ["Within 1.5 eV of the Fermi level the density of states, per eV and atom and averaged over about 0.1 eV, is highest (0.63) at the lower end of that range. Within 1.5 eV of the Fermi level it is lowest (0.27) at −0.80 eV.", "The remaining notes are on the crystal's structure and ground state.", "The magnetic order is undecided, since the lowest states are too close to rank with confidence."]}, "run_times": {"this_property": ["Our DFT code, r²SCAN single point with density of states (28 atoms, 396 k-points, 1,386-point k-mesh for the density of states, spin-polarised): 2.8 min on 16 vCPUs (AMD EPYC)."]}}